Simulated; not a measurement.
{"formula": "C16H11ClO2", "space_group": "P-1", "property": "effective masses", "method": {"name": "r²SCAN+rVV10 without spin–orbit coupling or phonons, as the bare bands' conductivity masses, averaged over each edge's carriers at 300 K", "program": "The DFT code and BoltzTraP2 26.3.1"}, "notes": ["A carrier's mass is the harmonic mean over directions.", "The distance to the next band is the least at one k-point, among the states within 0.1 eV of the edge.", "Values are capped at 50 mₑ. A heavier mass is only rough, and the interpolation's noise can make it far too light.", "Coordinates of k are in the reciprocal axes of the conventional cell.", "The remaining notes are on the crystal's structure and ground state.", "In a crystal of molecules, the gap in r²SCAN+rVV10 was typically 35 to 45% narrower than by G₀W₀ in our tests."], "structure": {"cell": {"a": 7.073, "b": 7.921, "c": 10.58, "alpha": 85.27, "beta": 81.97, "gamma": 89.75}, "sites": [["C", "2i", 0.0084, 0.331, 0.4412], ["C", "2i", 0.0187, 0.1271, 0.6291], ["C", "2i", 0.0708, 0.9868, 0.2754], ["C", "2i", 0.0872, 0.7863, 0.4575], ["C", "2i", 0.1943, 0.6086, 0.1121], ["C", "2i", 0.2054, 0.4413, 0.0824], ["C", "2i", 0.2422, 0.7379, 0.0162], ["C", "2i", 0.2655, 0.4049, 0.9569], ["C", "2i", 0.2677, 0.0152, 0.2663], ["C", "2i", 0.2859, 0.813, 0.448], ["C", "2i", 0.2974, 0.6081, 0.627], ["C", "2i", 0.3013, 0.6989, 0.8915], ["C", "2i", 0.3153, 0.5317, 0.8586], ["C", "2i", 0.3738, 0.9299, 0.351], ["C", "2i", 0.3843, 0.4953, 0.7221], ["C", "2i", 0.3899, 0.7185, 0.5362], ["H", "2i", -0.0101, 0.053, 0.207], ["H", "2i", 0.1709, 0.1514, 0.6194], ["H", "2i", 0.1464, 0.6362, 0.21], ["H", "2i", 0.1658, 0.3402, 0.1564], ["H", "2i", 0.2332, 0.8687, 0.0388], ["H", "2i", 0.3381, 0.7997, 0.8161], ["H", "2i", 0.338, 0.1038, 0.1909], ["H", "2i", 0.3498, 0.3641, 0.7088], ["H", "2i", 0.4566, 0.2693, 0.4697], ["H", "2i", 0.4604, 0.4907, 0.2986], ["H", "2i", 0.5263, 0.9522, 0.3431], ["O", "2i", 0.1036, 0.5875, 0.6406], ["O", "2i", 0.1779, 0.3646, 0.4213], ["Cl", "2i", 0.2759, 0.1918, 0.925]], "relaxed_in": "r²SCAN+rVV10", "starting_structure": "a measured one from the Crystallography Open Database"}, "values": {"electron_mass_mₑ": 4.5, "electron_masses_by_direction_mₑ": {"at 13° from [1−10]": 2.5, "at 19° from [110]": 4.0, "normal to the ab plane": "over 50"}, "electron_density_of_states_mass_mₑ": 4.4, "effective_density_of_conduction_states_at_300_K_per_cm3": 2.3e+20, "conduction_bottom_at": "zone-boundary point k = (0.5, 0, 0)", "distance_to_the_next_conduction_band_eV": 0.27, "hole_mass_mₑ": 4.5, "hole_masses_by_direction_mₑ": {"at 3° from [1−10]": 1.7, "at 12° from c": 18, "at 23° from [110]": 25}, "hole_density_of_states_mass_mₑ": 7.3, "effective_density_of_valence_states_at_300_K_per_cm3": 4.9e+20, "valence_top_at": "zone-boundary point k = (0, 0.5, 0)", "distance_to_the_next_valence_band_eV": 0.15}, "ground_state": {"method": "r²SCAN+rVV10", "program": "dft", "energy_above_hull_meV_per_atom": 205, "magnetic_order": "none"}, "notes_on_the_results": {"notes": ["Electrons, whose edge lies at the zone-boundary point k = (0.5, 0, 0): 2.45 mₑ at 13° from [1−10], 3.98 at 19° from [110] and 99 normal to the ab plane, with a harmonic mean of 4.47. Their density-of-states mass, with all bands and valleys, is 4.40 mₑ. At the edge's own wavevector, the next band lies 0.40 eV higher. Among the states within 0.1 eV of the edge, that vertical distance falls to about 0.27 eV.", "The remaining notes are on the crystal's structure and ground state.", "Its volume ends 7% smaller than in the measured structure from which it began. The calculation leaves out thermal and zero-point expansion."], "on_the_method": {"known_error": "We have no test on crystals of molecules or on bands as narrow as its electrons' and holes', whose masses depend strongly on the functional, and whose real carriers often hop as small polarons."}}, "run_times": {"this_property": ["r²SCAN+rVV10 single point with band energies, 6 runs (60 atoms, 18 k-points): from 8 s (bands at 1 k-point) to 70 s (bands at 192 k-points) on 16 vCPUs, summing to 4.2 min.", "BoltzTraP2, band interpolation and Boltzmann transport (60 atoms, 6 bands, 504 irreducible k-points): 4 s on 4 vCPUs (AMD EPYC).", "Together these used 68 vCPU-minutes."]}}